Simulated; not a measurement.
{"formula": "Ca2Au5Al2", "space_group": "P4/mmm", "property": "orbital make-up of the electronic states", "method": {"name": "r²SCAN, with Löwdin's projections of the states", "program": "our DFT code", "known_error": "In our tests on 61 crystals, our DFT code and VASP agreed within 0.05 eV on a centre and 1 point on a share nine times in ten, but another choice of orbitals often changes a share by 10 to 60% of itself, and typically moves a centre by 0.1 eV, or by 0.3 for an early metal's d and 0.7 for a metal's p."}, "notes": ["Our DFT code projects the states on free atoms' orbitals, made orthogonal by Löwdin's method, and our own script averages over energy, so counts and shares are approximate.", "A shell's centre is the mean energy of the middle 80% of its filled states, over all its element's atoms, and its marks are the means around their 10% and 90% points. Its count includes its share of the bonds, so a formally empty shell has one too.", "Energies are from the Fermi level, and states are counted down to −12 eV, or −17 for Al 3p. A shell may have gaps between its marks, so its centre is a mean and needn't be a level. Weight in a distant band can pull a mark far out, and the centre too.", "Densities of states are of both spins, and are converged to about 5%, except beside narrow peaks and in dips. Those at the Fermi level are averaged over about 0.1 eV, so beside a steep edge they take in its tail.", "The empty d shell of Ca is projected on for the shares, and not for the counts.", "The d shell of Ca is wide enough to take in part of the neighbours' states, so its weight at the Fermi level can be too high.", "These states are calculated without spin–orbit coupling, which would split Au 5d."], "caution": "Some of these results are doubtful; see the notes after them.", "values": {"filled_shells": {"Au 5d": {"electrons_per_atom": 9.7, "centre_eV": -4.96, "lower_mark_eV": -6.2, "upper_mark_eV": -3.6}, "Al 3p": {"electrons_per_atom": 2.7, "centre_eV": -3.38, "lower_mark_eV": -6.9, "upper_mark_eV": -0.5}}, "states_at_the_fermi_level_per_eV_per_atom": 0.33, "mean_states_per_eV_per_atom_in_ranges_from_the_fermi_level": {"−1.5 to 0 eV": 0.3, "−0.3 to 0 eV": 0.34, "0 to 0.3 eV": 0.32, "0 to 1.5 eV": 0.33}, "shares_at_the_fermi_level_percent": {"Al 3p": 28, "Ca 3d": 20, "Au 5d": 10, "the rest": 42}, "states_at_the_fermi_level_per_eV_per_atom_of_its_element": {"Ca 3d": 0.3, "Au 5d": 0.057, "Al 3p": 0.42}}, "structure": {"cell": {"a": 4.599, "c": 8.646}, "sites": [["Ca", "1a", 0, 0, 0], ["Ca", "1b", 0, 0, 0.5], ["Au", "1c", 0.5, 0.5, 0], ["Au", "4i", 0, 0.5, 0.227], ["Al", "2h", 0.5, 0.5, 0.3473]], "relaxed_in": "r²SCAN", "starting_structure": "a calculated one from the Alexandria database"}, "ground_state": {"method": "r²SCAN", "program": "our DFT code", "energy_above_hull_meV_per_atom": 86, "magnetic_order": "none"}, "notes_on_the_results": {"notes": ["Within 1.5 eV of the Fermi level the density of states, per eV and atom and averaged over about 0.1 eV, is highest (0.39) at +0.55 eV. Within 1.5 eV of the Fermi level it is lowest (0.24) at −1.30 eV.", "The rest of the states lies in shells that aren't named, such as most elements' outer s, or in no orbital, as between the atoms. At the Fermi level it is so large that the named shells are a poor description. Most metals' empty p shells aren't projected on, so their neighbours' counts and shares take in part of that weight."]}, "run_times": {"this_property": ["Our DFT code, r²SCAN single point with density of states, 2 runs (9 atoms, 256 k-points, 1,568-point k-mesh for the density of states): 19 to 22 s each on 16 vCPUs (Intel Xeon).", "Of these, the runs added for the analysis of the shells (methods run: r²SCAN) used 5.1 vCPU-minutes.", "Of these, the runs added for the analysis of the Fermi level (methods run: r²SCAN) used 5.9 vCPU-minutes.", "A calculation may also rest on runs that weren't added for it."]}}